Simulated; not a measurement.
{"material": "Ta₂Co on 4H-SiC(000-1)", "family": "contacts to silicon carbide", "design": {"semiconductor": "4H-SiC", "face": "(000-1)", "contact": "Ta2Co"}, "name": "Ta₂Co on 4H-SiC(000-1)", "semiconductor": "4H-SiC", "semiconductor_face": "(000-1)", "contact": "Ta2Co", "contact_structure": "relaxed from COD 1524529", "contact_space_group": "I4/mcm", "spin": "none, so any magnetic order is left out", "terminating_element": null, "segregated_element": null, "method": "Periodic cells of alternating semiconductor and contact, each with two interfaces and its own orientation of the contact, which takes the strain. The learned potential PET-MAD chose each cell's endings and arrangement. Our DFT code then relaxed all but the semiconductor's middle in r²SCAN (PAW, 480 eV). A barrier joins r²SCAN's Fermi level to the bulk's HSE06 band edges through the electrostatic potential in that middle, with spin–orbit coupling in the valence edge. It is the named face's, and the interface energy is the mean of that face's and the opposite one's. The interface energy is against the bulk semiconductor and the strained contact, whose strain energy is the learned potential's, at the chemical potentials given, which are in the middle of any range that is left free, and against the pure element for any added atoms. That with no reservoir has each cell at the potentials that favour it least, of those that the two crystals allow. A relaxation has settled once its forces are under 0.12 eV/Å and the next step promises under 0.03 eV, or once they are under 0.35 eV/Å and two steps have gained under 0.03 eV.", "check_against_measurements": {"summary": "This method failed its comparison with measurements on such contacts. Against 8 published barriers of cleanly laid or reacted contacts on bare 6H-SiC, it was 0.39 eV off (root mean square), and 0.18 eV too high on average. Seven more, on oxygen-covered 3C-SiC, were 0.71 eV too low. Over all 15, the difference between two contacts was 0.51 eV off, which is worse than the 0.41 eV of predicting none, and had the right sign in only 12 of 23 pairs that differ by 0.2 eV or more. Most compounds, and interface energies, are unchecked. The calculated gaps are 0.11 to 0.14 eV under the measured ones in Hara's thesis (Kyoto University). So these values are this method's, and aren't known to be a real contact's.", "properties": {}}, "notes": ["on this polar face the barrier is rough, as the potential's slope in the semiconductor's middle is followed in a straight line to the face", "every interface is clean and at 0 K; the search lets the outer 3 to 4 Å of each crystal mix, which for a reactive metal can take up most or all of the contact, as that may be only 11 Å thick", "the search is short and can miss the lowest arrangement, and the barriers have no image lowering or band bending", "the k-mesh is shifted to leave out the zone's centre, so states at a band's very edge aren't sampled; a negative barrier means that the Fermi level lies in the band, and its size is rough", "VASP supplied the band edges' small steps from the k-mesh to the true extrema, and the spin–orbit shift", "the search could add or remove outer atoms, so the element that meets the contact needn't be the one that usually ends this face"], "caution": "Some of these results are doubtful; see the notes after them.", "electron_barrier_eV": 1.33, "hole_barrier_eV": 1.81, "hse06_band_gap_eV": 3.14, "interface_energy_J_per_m2": 1.65, "interface_energy_with_no_reservoir_J_per_m2": 2.13, "values_are": "means over the cells", "cells_without_a_result": 0, "barrier_standard_error_eV": 0.27, "barrier_standard_error_is": "from the 0.27 eV by which such a contact's cells usually scatter", "chemical_potentials_against_the_elements_eV": {"Si": -0.36, "C": -0.36, "Ta": -0.14, "Co": -0.28}, "cells": [{"contact_face": "(110)", "contact_strains_percent": [-5.4, -5.4], "area_angstrom2": 57.4, "formula": "C63Co18Si71Ta32", "electron_barrier_eV": 1.33, "hole_barrier_eV": 1.81, "interface_energy_J_per_m2": 1.65, "rough_electron_barrier_at_the_opposite_face_eV": 0.72, "k_mesh": [4, 4, 1], "largest_force_eV_per_angstrom": 0.083, "relaxation_settled": true, "thickest_mixed_layer_angstrom": 2.0, "contact_atoms": 50, "contact_atoms_over_3.6_angstrom_from_the_semiconductors": 29, "structure_from_the_learned_potential": {"lattice_angstrom": [[6.152, 5.327, 0.0], [-7.689, 2.664, 0.0], [-4.659, -0.373, 37.514]], "species": ["Ta", "Ta", "Ta", "Co", "Co", "Co", "Co", "Co", "Co", "Ta", "Ta", "Ta", "Ta", "Ta", "Ta", "Ta", "Si", "Si", "Si", "Si", "Si", "Si", "Si", "C", "C", "C", "C", "C", "C", "C", "Si", "Si", "Si", "Si", "Si", "Si", "Si", "C", "C", "C", "C", "C", "C", "C", "Si", "Si", "Si", "Si", "Si", "Si", "Si", "C", "C", "C", "C", "C", "C", "C", "Si", "Si", "Si", "Si", "Si", "Si", "Si", "C", "C", "C", "C", "C", "C", "C", "Si", "Si", "Si", "Si", "Si", "Si", "Si", "C", "C", "C", "C", "C", "C", "C", "Si", "Si", "Si", "Si", "Si", "Si", "Si", "C", "C", "C", "C", "C", "C", "C", "Si", "Si", "Si", "Si", "Si", "Si", "Si", "C", "C", "C", "C", "C", "C", "C", "Si", "Si", "Si", "Si", "Si", "Si", "Si", "C", "C", "C", "C", "C", "C", "C", "Si", "Si", "Si", "Si", "Si", "Si", "Si", "C", "C", "C", "C", "C", "C", "C", "Si", "Si", "Si", "Ta", "Si", "Si", "Co", "Co", "Co", "Co", "Co", "Co", "Si", "Si", "Si", "Ta", "Ta", "Ta", "Ta", "Ta", "Ta", "Ta", "Ta", "Ta", "Ta", "Ta", "Ta", "Co", "Co", "Co", "Co", "Co", "Co", "Ta", "Ta", "Ta", "Ta", "Ta", "Ta", "Ta", "Ta", "Ta"], "cartesian_positions_angstrom": [[-7.244, 2.658, -15.092], [1.947, 4.342, -15.07], [-1.97, 3.427, -14.962], [-4.836, 2.917, -14.282], [4.366, 4.68, -14.28], [0.182, 5.98, -14.314], [-3.908, 5.027, -14.244], [-3.156, 1.313, -14.263], [1.137, 2.212, -14.234], [-1.662, 6.157, -12.661], [0.059, 3.62, -12.508], [-1.429, 0.965, -12.504], [-3.115, 3.518, -12.347], [3.037, 3.583, -12.322], [-6.124, 3.51, -12.315], [1.536, 6.224, -12.33], [-0.031, 5.334, -10.39], [-1.512, 2.667, -10.378], [-1.552, 7.954, -10.375], [-3.063, 5.336, -10.362], [1.52, 2.672, -10.347], [3.097, 5.351, -10.354], [-4.614, 2.663, -10.305], [-3.062, 3.552, -9.772], [-1.52, 0.897, -9.768], [3.077, 3.56, -9.77], [-0.005, 3.567, -9.763], [1.529, 6.207, -9.763], [-6.169, 3.546, -9.759], [-1.544, 6.208, -9.743], [3.077, 3.556, -7.873], [-3.07, 3.554, -7.871], [1.535, 6.212, -7.866], [-1.531, 0.894, -7.866], [-6.157, 3.553, -7.866], [-0.001, 3.56, -7.863], [-1.539, 6.216, -7.852], [-4.612, 4.441, -7.27], [-3.076, 1.777, -7.269], [4.612, 4.445, -7.262], [-1.538, 4.44, -7.255], [0.0, 7.105, -7.258], [1.539, 4.44, -7.26], [0.001, 1.783, -7.259], [0.0, 1.779, -5.348], [1.539, 4.44, -5.348], [-4.612, 4.442, -5.353], [4.613, 4.443, -5.349], [-3.076, 1.778, -5.352], [-1.538, 4.441, -5.346], [0.001, 7.106, -5.347], [-6.151, 3.554, -4.73], [3.077, 3.553, -4.73], [-3.076, 3.552, -4.73], [-1.538, 6.218, -4.729], [-1.538, 0.891, -4.73], [0.001, 3.554, -4.728], [1.539, 6.216, -4.73], [-6.152, 3.552, -2.832], [3.076, 3.552, -2.832], [-3.076, 3.552, -2.832], [-1.538, 6.215, -2.832], [-1.538, 0.888, -2.832], [0.0, 3.552, -2.832], [1.538, 6.215, -2.832], [-4.614, 2.664, -2.209], [-3.076, 5.327, -2.209], [-1.538, 2.664, -2.209], [0.0, 5.327, -2.209], [0.0, 0.0, -2.209], [1.538, 2.664, -2.209], [3.076, 5.327, -2.209], [-4.614, 2.664, -0.315], [-3.076, 5.327, -0.315], [-1.538, 2.664, -0.315], [0.0, 5.327, -0.315], [0.0, 0.0, -0.315], [1.538, 2.664, -0.315], [3.076, 5.327, -0.315], [-6.152, 3.552, 0.315], [3.076, 3.552, 0.315], [-3.076, 3.552, 0.315], [-1.538, 6.215, 0.315], [-1.538, 0.888, 0.315], [0.0, 3.552, 0.315], [1.538, 6.215, 0.315], [-6.152, 3.552, 2.203], [3.076, 3.552, 2.203], [-3.076, 3.552, 2.203], [-1.538, 6.215, 2.203], [-1.538, 0.888, 2.203], [0.0, 3.552, 2.203], [1.538, 6.215, 2.203], [0.0, 1.776, 2.826], [1.538, 4.44, 2.826], [-4.614, 4.44, 2.826], [4.614, 4.44, 2.826], [-3.076, 1.776, 2.826], [-1.538, 4.44, 2.826], [0.0, 7.103, 2.826], [-0.003, 1.775, 4.717], [1.544, 4.438, 4.721], [-4.618, 4.444, 4.719], [4.616, 4.436, 4.722], [-3.079, 1.777, 4.722], [-1.537, 4.442, 4.718], [0.001, 7.099, 4.727], [-6.156, 3.553, 5.349], [3.081, 3.552, 5.368], [-3.081, 3.561, 5.346], [-1.538, 6.211, 5.367], [-1.542, 0.883, 5.347], [0.003, 3.553, 5.343], [1.541, 6.208, 5.363], [-3.086, 3.565, 7.225], [0.003, 3.557, 7.223], [-1.544, 0.873, 7.229], [-6.159, 3.555, 7.231], [1.544, 6.192, 7.255], [-1.535, 6.209, 7.261], [3.084, 3.556, 7.263], [-1.548, 2.663, 7.794], [-4.617, 2.653, 7.83], [-0.005, -0.001, 7.86], [1.537, 2.674, 7.865], [-0.001, 5.312, 7.895], [3.092, 5.318, 7.916], [-3.074, 5.332, 7.928], [-1.553, 2.664, 9.645], [-4.623, 2.634, 9.69], [-0.026, 0.031, 9.75], [1.491, 2.694, 9.755], [-0.002, 5.262, 9.808], [-3.07, 5.342, 9.852], [3.138, 5.351, 9.85], [-6.137, 3.558, 10.287], [-3.103, 3.529, 10.34], [1.561, 6.19, 10.366], [-0.075, 3.49, 10.426], [-1.499, 0.958, 10.424], [-1.504, 6.253, 10.444], [3.057, 3.54, 10.493], [-6.149, 3.679, 12.127], [-3.333, 3.321, 12.174], [-0.856, 6.628, 12.19], [-0.898, 2.227, 12.219], [1.472, 6.222, 12.251], [2.7, 3.386, 12.352], [-3.179, 1.748, 13.749], [1.16, 2.551, 13.768], [-7.33, 2.919, 13.791], [-4.784, 3.547, 13.824], [2.098, 4.817, 13.873], [-2.332, 3.98, 13.975], [4.292, 5.326, 14.028], [-0.115, 4.33, 14.058], [-1.803, 6.12, 14.241], [0.677, 6.69, 14.953], [-4.166, 5.627, 14.98], [-0.991, 2.147, 15.131], [-6.122, 3.908, 16.289], [-3.525, 3.068, 16.339], [3.087, 5.718, 16.416], [1.108, 3.917, 16.414], [-2.026, 7.507, 16.455], [-1.456, 4.807, 16.488], [-4.065, 5.699, 17.792], [0.565, 6.614, 17.794], [-0.967, 2.143, 17.873], [-1.743, 6.168, 18.698], [-3.273, 1.716, 18.663], [1.316, 2.586, 18.673], [4.418, 5.272, 18.712], [-4.832, 3.486, 18.618], [-0.21, 4.361, 18.716], [-7.116, 3.036, 19.623], [-2.505, 3.942, 19.545], [2.091, 4.819, 19.514], [-3.053, 6.613, 20.971], [-4.569, 2.115, 20.802], [0.081, 2.993, 21.094], [-1.986, 1.297, 21.004], [-5.02, 4.836, 20.795], [-0.484, 5.707, 20.942]]}, "structure_relaxed_in_r2scan": {"lattice_angstrom": [[6.152, 5.327, 0.0], [-7.689, 2.664, 0.0], [-4.645, -0.415, 37.542]], "species": ["Ta", "Ta", "Ta", "Co", "Co", "Co", "Co", "Co", "Co", "Ta", "Ta", "Ta", "Ta", "Ta", "Ta", "Ta", "Si", "Si", "Si", "Si", "Si", "Si", "Si", "C", "C", "C", "C", "C", "C", "C", "Si", "Si", "Si", "Si", "Si", "Si", "Si", "C", "C", "C", "C", "C", "C", "C", "Si", "Si", "Si", "Si", "Si", "Si", "Si", "C", "C", "C", "C", "C", "C", "C", "Si", "Si", "Si", "Si", "Si", "Si", "Si", "C", "C", "C", "C", "C", "C", "C", "Si", "Si", "Si", "Si", "Si", "Si", "Si", "C", "C", "C", "C", "C", "C", "C", "Si", "Si", "Si", "Si", "Si", "Si", "Si", "C", "C", "C", "C", "C", "C", "C", "Si", "Si", "Si", "Si", "Si", "Si", "Si", "C", "C", "C", "C", "C", "C", "C", "Si", "Si", "Si", "Si", "Si", "Si", "Si", "C", "C", "C", "C", "C", "C", "C", "Si", "Si", "Si", "Si", "Si", "Si", "Si", "C", "C", "C", "C", "C", "C", "C", "Si", "Si", "Si", "Ta", "Si", "Si", "Co", "Co", "Co", "Co", "Co", "Co", "Si", "Si", "Si", "Ta", "Ta", "Ta", "Ta", "Ta", "Ta", "Ta", "Ta", "Ta", "Ta", "Ta", "Ta", "Co", "Co", "Co", "Co", "Co", "Co", "Ta", "Ta", "Ta", "Ta", "Ta", "Ta", "Ta", "Ta", "Ta"], "cartesian_positions_angstrom": [[-7.258, 2.733, -15.089], [1.98, 4.371, -15.07], [-1.971, 3.431, -14.944], [-4.839, 2.98, -14.307], [4.311, 4.736, -14.303], [0.253, 6.064, -14.357], [-3.876, 5.048, -14.256], [-3.164, 1.36, -14.274], [1.169, 2.278, -14.256], [-1.716, 6.058, -12.958], [0.028, 3.633, -12.556], [-1.418, 0.937, -12.485], [-3.093, 3.505, -12.316], [3.028, 3.585, -12.314], [-6.161, 3.496, -12.315], [1.521, 6.239, -12.316], [-0.059, 5.334, -10.415], [-1.494, 2.648, -10.395], [-1.557, 7.904, -10.414], [-3.022, 5.347, -10.407], [1.499, 2.676, -10.376], [3.1, 5.357, -10.376], [-4.618, 2.665, -10.34], [-3.052, 3.549, -9.784], [-1.512, 0.879, -9.754], [3.083, 3.554, -9.791], [-0.011, 3.569, -9.732], [1.524, 6.205, -9.766], [-6.178, 3.544, -9.77], [-1.538, 6.201, -9.676], [3.08, 3.551, -7.888], [-3.067, 3.55, -7.885], [1.532, 6.208, -7.876], [-1.528, 0.884, -7.866], [-6.16, 3.546, -7.878], [-0.005, 3.557, -7.854], [-1.538, 6.209, -7.828], [-4.613, 4.436, -7.274], [-3.076, 1.773, -7.268], [4.608, 4.439, -7.244], [-1.542, 4.432, -7.232], [0.005, 7.104, -7.243], [1.542, 4.435, -7.256], [0.002, 1.777, -7.249], [0.001, 1.775, -5.35], [1.54, 4.438, -5.353], [-4.613, 4.438, -5.361], [4.609, 4.44, -5.348], [-3.076, 1.775, -5.358], [-1.54, 4.435, -5.342], [0.003, 7.104, -5.347], [-6.15, 3.552, -4.726], [3.075, 3.548, -4.726], [-3.079, 3.549, -4.726], [-1.539, 6.215, -4.724], [-1.539, 0.888, -4.726], [0.001, 3.551, -4.723], [1.54, 6.213, -4.726], [-6.152, 3.552, -2.832], [3.076, 3.552, -2.832], [-3.076, 3.552, -2.832], [-1.538, 6.215, -2.832], [-1.538, 0.888, -2.832], [0.0, 3.552, -2.832], [1.538, 6.215, -2.832], [-4.614, 2.664, -2.209], [-3.076, 5.327, -2.209], [-1.538, 2.664, -2.209], [0.0, 5.327, -2.209], [0.0, 0.0, -2.209], [1.538, 2.664, -2.209], [3.076, 5.327, -2.209], [-4.614, 2.664, -0.315], [-3.076, 5.327, -0.315], [-1.538, 2.664, -0.315], [0.0, 5.327, -0.315], [0.0, 0.0, -0.315], [1.538, 2.664, -0.315], [3.076, 5.327, -0.315], [-6.152, 3.552, 0.315], [3.076, 3.552, 0.315], [-3.076, 3.552, 0.315], [-1.538, 6.215, 0.315], [-1.538, 0.888, 0.315], [0.0, 3.552, 0.315], [1.538, 6.215, 0.315], [-6.152, 3.552, 2.203], [3.076, 3.552, 2.203], [-3.076, 3.552, 2.203], [-1.538, 6.215, 2.203], [-1.538, 0.888, 2.203], [0.0, 3.552, 2.203], [1.538, 6.215, 2.203], [0.0, 1.776, 2.826], [1.538, 4.44, 2.826], [-4.614, 4.44, 2.826], [4.614, 4.44, 2.826], [-3.076, 1.776, 2.826], [-1.538, 4.44, 2.826], [0.0, 7.103, 2.826], [-0.004, 1.775, 4.719], [1.54, 4.437, 4.722], [-4.618, 4.444, 4.72], [4.614, 4.436, 4.723], [-3.079, 1.776, 4.725], [-1.54, 4.442, 4.72], [-0.001, 7.1, 4.728], [-6.156, 3.553, 5.346], [3.08, 3.552, 5.363], [-3.082, 3.561, 5.346], [-1.541, 6.211, 5.364], [-1.542, 0.884, 5.346], [-0.001, 3.553, 5.342], [1.539, 6.207, 5.358], [-3.087, 3.565, 7.231], [-0.004, 3.557, 7.227], [-1.545, 0.878, 7.233], [-6.161, 3.554, 7.232], [1.54, 6.195, 7.252], [-1.539, 6.212, 7.264], [3.082, 3.557, 7.262], [-1.556, 2.666, 7.803], [-4.62, 2.654, 7.825], [-0.004, 0.0, 7.861], [1.535, 2.673, 7.851], [-0.004, 5.317, 7.886], [3.088, 5.321, 7.901], [-3.077, 5.332, 7.926], [-1.549, 2.664, 9.669], [-4.628, 2.638, 9.688], [-0.028, 0.037, 9.759], [1.478, 2.69, 9.741], [-0.009, 5.262, 9.803], [-3.082, 5.343, 9.861], [3.132, 5.356, 9.832], [-6.137, 3.564, 10.296], [-3.114, 3.528, 10.351], [1.555, 6.197, 10.357], [-0.073, 3.492, 10.41], [-1.502, 0.952, 10.42], [-1.512, 6.252, 10.448], [3.035, 3.55, 10.471], [-6.072, 3.688, 12.141], [-3.373, 3.324, 12.187], [-0.854, 6.569, 12.199], [-0.926, 2.171, 12.295], [1.493, 6.213, 12.248], [2.608, 3.475, 12.303], [-3.183, 1.757, 13.767], [1.2, 2.553, 13.785], [-7.294, 2.922, 13.772], [-4.786, 3.533, 13.917], [2.109, 4.823, 13.889], [-2.342, 3.992, 13.969], [4.323, 5.338, 14.017], [-0.118, 4.329, 14.036], [-1.784, 6.13, 14.255], [0.679, 6.682, 14.981], [-4.141, 5.651, 14.987], [-0.976, 2.154, 15.143], [-6.099, 3.916, 16.249], [-3.518, 3.067, 16.3], [3.098, 5.723, 16.402], [1.133, 3.917, 16.415], [-2.011, 7.512, 16.474], [-1.442, 4.796, 16.483], [-4.035, 5.712, 17.836], [0.561, 6.606, 17.831], [-0.946, 2.144, 17.895], [-1.734, 6.162, 18.697], [-3.271, 1.712, 18.669], [1.346, 2.589, 18.655], [4.434, 5.28, 18.713], [-4.824, 3.492, 18.585], [-0.206, 4.359, 18.737], [-7.103, 3.043, 19.637], [-2.498, 3.93, 19.574], [2.102, 4.812, 19.549], [-3.053, 6.621, 20.987], [-4.555, 2.114, 20.789], [0.119, 3.001, 21.086], [-1.938, 1.298, 21.033], [-4.995, 4.837, 20.836], [-0.476, 5.699, 20.949]]}}], "notes_on_the_results": {"notes": ["in its cell the two crystals have mixed, so the interface isn't abrupt: the barrier there is that of the mixed layer found, and not of the contact's own crystal and face, and the interface energy includes the heat of that reaction, as far as this thin cell and short search let it go", "the search could add or remove atoms at the chemical potentials given, as if from a reservoir, and the interface energy includes what that gained; had the two crystals been their only source, with pure elements left over, the same cells would give 2.13 J/m², or less if those elements reacted in turn"]}, "run_times": ["structure search with the learned potential PET-MAD (184 atoms): 870 s on 16 vCPUs (AMD EPYC).", "r²SCAN relaxation in our DFT code (184 atoms): 188 s on 16 vCPUs (Intel Xeon).", "r²SCAN single point in our DFT code (184 atoms): 1,295 s on 16 vCPUs (AMD EPYC)."]}